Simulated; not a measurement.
{"formula": "Li2PaSbO6", "space_group": "R-3", "property": "relaxed structure and formation energy", "method": {"name": "r²SCAN", "program": "dft", "known_error": "On compounds of Pa to Cm in our tests, with or without rVV10, it missed over 50 measured formation enthalpies by 0.07 to 0.08 eV per atom and 147 volumes by 2.2% on average. Its competing phases and elements may have used any of our builds. Put on one zero, their energies agreed within 0.13 meV per atom in nine of ten, but about one magnetic run in fifty ended in another state."}, "notes": ["A learned potential took the relaxation's first steps, and DFT finished it. No distortion of lower symmetry was looked for, except any that an order of spins or orbitals brings, so the crystal may be unstable against one.", "The values with spin–orbit coupling rest on a further run, with no atom moved. All the others leave it out. With Pa to Cm we haven't tested the coupling's effect on the formation energy against measurement, and it can differ much between functionals and between programs.", "The hull is built from a list of measured and predicted phases of these elements, in the same method. Most of those were relaxed by a learned potential and then loosely by DFT, which in a few left the potential's cell as it was.", "In our tests the cohesive energies of Th to Cm missed by up to 1 eV per atom.", "Our list of phases has no other structure of this formula, so none was compared.", "Few compounds of Pa have been made, so a missing competing phase is likelier than usual.", "Protactinium has no stable isotope, so this crystal is radioactive.", "Where empty 5f levels set the gap, that in r²SCAN can be far narrower than a hybrid functional's, and we haven't tested it against measurement.", "With spin–orbit coupling a gap in r²SCAN is usually too narrow, so it needn't be nearer the real one than the gap without."], "values": {"formation_energy_eV_per_atom": -2.616, "energy_above_hull_meV_per_atom": 19, "cohesive_energy_eV_per_atom": 5.53, "band_gap_eV": 3.51, "gap_is_direct": true, "least_direct_gap_eV": 3.51, "density_g_per_cm3": 6.52, "volume_Å3_per_atom": 11.79, "magnetic_order": "none", "formation_energy_with_spin_orbit_eV_per_atom": -2.624, "band_gap_with_spin_orbit_eV": 3.34, "least_direct_gap_with_spin_orbit_eV": 3.38, "dimensions_of_bonding": 3, "is_polar": false, "nearest_neighbours_Å": {"Li–O": 1.96, "Sb–O": 1.99, "Pa–O": 2.18}, "neighbours": {"Li": "6 O (3 at 1.96 and 3 at 2.45 Å) [LiO₆ octahedron, uneven bonds, angles 74 to 114°]", "Pa": "6 O at 2.18 Å [PaO₆ octahedron, angles 85 to 95°]", "Sb": "6 O at 1.99 Å [SbO₆ octahedron]", "O": "2 Li at 1.96 and 2.45 Å, 1 Sb at 1.99 Å and 1 Pa at 2.18 Å"}, "shortest_distances_of_other_pairs_Å": {"Li–Sb": 3.08, "Li–Pa": 3.14, "Li–Li": 3.27, "Pa–Sb": 3.91}, "lowest_mixture_of_other_formulas": [{"formula": "LiPa3O8", "space_group": "Pm-3m", "share_of_atoms": 0.4, "formation_energy_eV_per_atom": -3.697, "structure_is_from": "Alexandria"}, {"formula": "LiSbO3", "space_group": "Pnna", "share_of_atoms": 0.333, "formation_energy_eV_per_atom": -1.853, "structure_is_from": "the Materials Project"}, {"formula": "Li3SbO4", "space_group": "P2/c", "share_of_atoms": 0.267, "formation_energy_eV_per_atom": -2.022, "structure_is_from": "the Materials Project"}], "energy_above_that_mixture_meV_per_atom": 19}, "structure": {"cell": {"a": 5.217, "c": 15.005}, "sites": [["Li", "6c", 0, 0, 0.2091], ["Pa", "3a", 0, 0, 0], ["Sb", "3b", 0, 0, 0.5], ["O", "18f", 0.0075, 0.3673, 0.2419]], "relaxed_in": "r²SCAN", "before_relaxation": {"source": "a calculated one from the Alexandria database", "space_group": "R-3", "cell": {"a": 5.295, "c": 15.073}, "sites": [["Li", "6c", 0, 0, 0.2093], ["Pa", "3a", 0, 0, 0], ["Sb", "3b", 0, 0, 0.5], ["O", "18f", 0.0056, 0.3701, 0.2423]]}}, "notes_on_the_results": {"notes": ["Through its 6 O, Li shares a face with 1 Pa, edges with 3 Li and 3 Sb, and corners with 3 Pa. Through its 6 O, Pa shares faces with 2 Li, and corners with 6 Li and 6 Sb. Through its 6 O, Sb shares edges with 6 Li, and corners with 6 Pa.", "The formation energy is relative to bcc Li, tetragonal Pa, rhombohedral Sb and O₂ molecules.", "No moments survive from a start with parallel spins.", "The band gap is direct, at the zone-boundary point k = (0.5, 0, 0.5). The conduction bands are as low at the zone-boundary point k = (0, 0, 1.5), to within 0.01 eV. Here k is in the reciprocal axes of the conventional cell."]}, "run_times": {"relaxation_and_ground_state": ["The learned potential PET-MAD, first guess at the structure, which DFT may not use (10 atoms): 10 s on 4 vCPUs (AMD EPYC).", "r²SCAN single point, 3 runs (10 atoms): from 9 s (7×7×7 k-mesh) to 14 s (98 k-points, spin-polarised) on 4 vCPUs, summing to 32 s.", "r²SCAN relaxation (10 atoms, 98 k-points, 7 steps): 11 s on 4 vCPUs (AMD EPYC).", "r²SCAN single point with band energies, 3 runs (10 atoms, 98 k-points): from 6 s (bands at 30 k-points) to 9 s (bands at 56 k-points) on 4 vCPUs (Intel Xeon), summing to 23 s.", "r²SCAN+SOC single point with band energies (10 atoms, 4×4×4 k-mesh, bands at 9 k-points): 18 s on 4 vCPUs (Intel Xeon).", "r²SCAN+SOC single point with band energies (10 atoms, 4×4×4 k-mesh, with a search for the band edges over many further k-points): 8 s on 16 vCPUs (Intel Xeon).", "Together these used 8.4 vCPU-minutes."]}}